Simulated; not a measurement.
{"conductor": "Rh (fcc)", "boundary": "Σ31 (7-32)[11-2] symmetric tilt boundary", "disorientation_deg": 52.2, "series": ["The resistance of grain boundaries in Rh (fcc): symmetric tilt about [11-2]", "The resistance of the Σ31 (7-32)[11-2] symmetric tilt boundary in cubic conductors"], "method": "Landauer transmission at zero bias between two semi-infinite perfect crystals, from plane-wave PAW DFT in our DFT code, in r²SCAN, PBEsol and LAK (the meta-GGA of Lebeda, Aschebrock and Kümmel), all on one structure. The junction's potential comes from a slab of 224 atoms, with about 15 Å or more of each crystal, k-points that span 38 Å or more, a Gaussian smearing of 0.1 eV and no search for lower electronic states. The program then solved that slab again with Fermi–Dirac occupations at 300 K, on k-points that it chose for an error of 1% in the resistance (66 inequivalent ones in r²SCAN, where the table of runs counts the first run's). Each crystal's potential comes from a bulk run of its own. The plane waves fade out smoothly around 450 eV in r²SCAN, 360 eV in PBEsol and 570 eV in LAK. The conductance per area, G, is averaged over the electrons' energies at 300 K, with the atoms at rest, and is summed over 265 inequivalent k-points in r²SCAN, which the program refined. With G₁ and G₂ the perfect crystals' ballistic conductances, the specific resistance is 1/G − (1/G₁ + 1/G₂)/2, a formula that takes the arriving electrons' directions to be randomised. 1 fΩ m² is 10⁻¹⁵ Ω m².", "structure_found_by": "The clean boundary is flat, ordered and at 0 K. 599 trials on interatomic potentials, ranked by the learned potential PET-MAD, proposed its forms. r²SCAN relaxed the best in a periodic bicrystal, whose boundaries are about 12 Å apart, and this is the lowest that ended soundly, or the simplest that ties with it. It was then set between two perfect crystals at r²SCAN's lattice, which were held at the offset of that bicrystal's grains, and r²SCAN relaxed the 24 Å between them again, in a slab with about 7 Å or more of each.", "tests": "On 15 ordered grain boundaries in 11 conductors, 25 Å of each crystal in the slab changed the resistance by at most 0.5%. Relaxing a region about 10 Å thicker around each of those boundaries changed its resistance by at most 2%. As a second code, SIESTA with TBtrans repeated 200 of our smaller ordered boundaries in PBEsol, on the same structures and by the same formula. Of those, 95 had a guest, and 183 were drawn at random. It gave no result on 2 more. Our DFT code's whole resistance differed from SIESTA's by a median 1.3%, and by at most 20%.", "lab_check": "This method missed its lab check. As a share of what measured polycrystals show for each boundary crossed, which is itself uncertain by up to twofold, the median resistance of clean coincidence boundaries was about 90% in Al, 20% in Cu and 20% in Ni. Against less certain measurements it was about 50% in Au and 80% in Mo. Aluminium's coherent twin resisted 9 times as much as in its one measurement, in each of two programs. Earlier studies by this method missed too, as real boundaries in bulk metals resisted more than the calculated ones.", "results": {"r²SCAN": {"specific_resistance_fOhm_m2": 0.331, "conductance_per_fOhm_m2": 1.323, "perfect_crystal's_ballistic_conductance_per_fOhm_m2": 2.35, "percent_of_channels_reflected": 43.8, "program's_estimate_of_the_k_sum's_error_in_the_conductance_percent": 0.8}, "PBEsol": {"specific_resistance_fOhm_m2": 0.338, "conductance_per_fOhm_m2": 1.307, "perfect_crystal's_ballistic_conductance_per_fOhm_m2": 2.34, "percent_of_channels_reflected": 44.2, "program's_estimate_of_the_k_sum's_error_in_the_conductance_percent": 0.8}, "LAK": {"specific_resistance_fOhm_m2": 0.324, "conductance_per_fOhm_m2": 1.342, "perfect_crystal's_ballistic_conductance_per_fOhm_m2": 2.37, "percent_of_channels_reflected": 43.4, "program's_estimate_of_the_k_sum's_error_in_the_conductance_percent": 0.8}}, "range_across_methods_as_percent_of_their_mean": 4.3, "resistivity_that_one_such_boundary_across_a_line_every_10_nm_would_add_uOhm_cm": {"r²SCAN": 3.31, "PBEsol": 3.38, "LAK": 3.24}, "copper_calculated_likewise": {"boundary": "Σ31 (7-32)[11-2] symmetric tilt boundary", "specific_resistance_fOhm_m2": {"r²SCAN": 0.0937, "PBEsol": 0.0933, "LAK": 0.0968}, "this_boundary's_over_that": {"r²SCAN": 3.5, "PBEsol": 3.6, "LAK": 3.3}}, "the_boundary": {"about": "In r²SCAN, for the clean boundary in the periodic bicrystal. A bond joins atoms within 3.24 Å. An atom is disturbed if its neighbours lie, as a root mean square, over a tenth of the shortest bond from their places in either grain.", "lattice_constants_A": [3.801, 3.801, 3.801], "energy_J_m2": 1.34, "excess_volume_A3_per_A2": 0.2, "repeat's_area_A2": 56.9, "the_boundary's_plane_is": "a mirror", "disturbed_atoms_per_nm2": 35.2, "net_bonds_missing_per_nm2": 12.3, "shortest_distances_A": {"bicrystal": {"Rh–Rh": 2.4}, "bulk": {"Rh–Rh": 2.69}}}, "its_electrons": {"method": "r²SCAN", "percent_reflected_at_0.15_eV_below_the_Fermi_level_at_it_and_0.15_eV_above": [45, 44, 43], "least_and_most_Bader_charge_e": {"between_the_crystals": {"Rh": [-0.04, 0.03]}, "in_the_lower_crystal": {"Rh": 0.0}}}, "structure": {"repeat_in_the_plane_A": [[4.6548, 0.0, 0.0], [-1.5516, 12.2173, 0.0]], "lower_crystal": {"fills_the_heights_below_A": -0.144, "vectors_A": [[-4.6548, 0.0, 0.0], [1.5516, -12.2173, 0.0], [0.7758, -2.5617, 0.2413]], "atoms_A": [["Rh", 1.552, 6.109, 6.01]]}, "atoms_between_A": [["Rh", -0.774, 9.067, -0.027], ["Rh", -0.001, 6.504, 0.223], ["Rh", 0.774, 3.941, 0.461], ["Rh", 1.552, 1.377, 0.707], ["Rh", 0.778, 11.031, 0.949], ["Rh", 1.552, 8.471, 1.182], ["Rh", 2.323, 5.916, 1.416], ["Rh", 3.097, 3.356, 1.665], ["Rh", 3.879, 0.787, 1.912], ["Rh", 3.104, 10.438, 2.153], ["Rh", -0.779, 7.882, 2.389], ["Rh", -0.008, 5.332, 2.627], ["Rh", 0.769, 2.768, 2.867], ["Rh", 1.552, 0.191, 3.119], ["Rh", 0.775, 9.84, 3.365], ["Rh", 1.544, 7.288, 3.603], ["Rh", 2.318, 4.743, 3.826], ["Rh", 3.1, 2.17, 4.074], ["Rh", 2.331, 11.801, 4.325], ["Rh", 3.104, 9.24, 4.57], ["Rh", -0.79, 6.708, 4.826], ["Rh", -0.014, 4.163, 5.026], ["Rh", 0.774, 1.59, 5.255], ["Rh", 0.006, 11.208, 5.529], ["Rh", 0.777, 8.646, 5.794], ["Rh", 1.537, 6.116, 6.03], ["Rh", 2.315, 3.581, 6.217], ["Rh", 3.101, 0.99, 6.445], ["Rh", 2.346, 10.605, 6.739], ["Rh", 3.092, 8.065, 7.044], ["Rh", 3.861, 5.538, 7.248], ["Rh", -0.015, 2.987, 7.402], ["Rh", 0.778, 0.388, 7.625], ["Rh", 0.026, 9.997, 7.952], ["Rh", 0.763, 7.481, 8.27], ["Rh", 1.536, 4.956, 8.437], ["Rh", 2.304, 2.397, 8.554], ["Rh", 1.577, 11.985, 8.822], ["Rh", 2.323, 9.441, 9.276], ["Rh", 3.072, 6.892, 9.559], ["Rh", 3.848, 4.337, 9.659], ["Rh", -0.023, 1.797, 9.741], ["Rh", -0.754, 11.431, 9.953], ["Rh", 0.058, 8.846, 10.488], ["Rh", 0.719, 6.247, 10.677], ["Rh", 1.516, 3.701, 10.748], ["Rh", 2.306, 1.182, 10.797], ["Rh", 3.053, 10.145, 12.02], ["Rh", 4.567, 0.529, 12.02], ["Rh", 3.856, 3.067, 12.02], ["Rh", 3.083, 5.574, 12.02], ["Rh", 2.138, 7.925, 12.02], ["Rh", 0.795, 11.017, 12.02], ["Rh", 2.306, 1.182, 13.244], ["Rh", 1.516, 3.701, 13.293], ["Rh", 0.719, 6.247, 13.364], ["Rh", 0.058, 8.846, 13.553], ["Rh", -0.754, 11.431, 14.087], ["Rh", -0.023, 1.797, 14.299], ["Rh", 3.848, 4.337, 14.382], ["Rh", 3.072, 6.892, 14.482], ["Rh", 2.323, 9.441, 14.765], ["Rh", 1.577, 11.985, 15.218], ["Rh", 2.304, 2.397, 15.487], ["Rh", 1.536, 4.956, 15.604], ["Rh", 0.763, 7.481, 15.771], ["Rh", 0.026, 9.997, 16.089], ["Rh", 0.778, 0.388, 16.415], ["Rh", -0.015, 2.987, 16.639], ["Rh", 3.861, 5.538, 16.793], ["Rh", 3.092, 8.065, 16.996], ["Rh", 2.346, 10.605, 17.302], ["Rh", 3.101, 0.99, 17.596], ["Rh", 2.315, 3.581, 17.824], ["Rh", 1.537, 6.116, 18.011], ["Rh", 0.777, 8.646, 18.247], ["Rh", 0.006, 11.208, 18.511], ["Rh", 0.774, 1.59, 18.786], ["Rh", -0.014, 4.163, 19.015], ["Rh", -0.79, 6.708, 19.215], ["Rh", 3.104, 9.24, 19.471], ["Rh", 2.331, 11.801, 19.716], ["Rh", 3.1, 2.17, 19.967], ["Rh", 2.318, 4.743, 20.215], ["Rh", 1.544, 7.288, 20.438], ["Rh", 0.775, 9.84, 20.676], ["Rh", 1.552, 0.191, 20.922], ["Rh", 0.769, 2.768, 21.174], ["Rh", -0.008, 5.332, 21.414], ["Rh", -0.779, 7.882, 21.652], ["Rh", 3.104, 10.438, 21.888], ["Rh", 3.879, 0.787, 22.129], ["Rh", 3.097, 3.356, 22.376], ["Rh", 2.323, 5.916, 22.625], ["Rh", 1.552, 8.471, 22.859], ["Rh", 0.778, 11.031, 23.092], ["Rh", 1.552, 1.377, 23.334], ["Rh", 0.774, 3.941, 23.58], ["Rh", -0.001, 6.504, 23.818], ["Rh", -0.774, 9.067, 24.067]], "upper_crystal": {"fills_the_heights_above_A": 24.185, "vectors_A": [[4.6548, 0.0, 0.0], [-1.5516, 12.2173, 0.0], [-0.7758, 2.5617, 0.2413]], "atoms_A": [["Rh", 1.552, 6.109, 18.031]]}}, "run_times": ["r²SCAN relaxation between two leads, in our DFT code (158 atoms): 25 s on one H200.", "r²SCAN transmission in our DFT code (224 atoms): 527 s on one H200.", "PBEsol transmission in our DFT code (224 atoms): 479 s on one H200.", "LAK transmission in our DFT code (224 atoms): 1,073 s on one H200."]}